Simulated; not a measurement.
{"formula": "DyCo4B4", "space_group": "P4_2/nmc", "property": "altermagnetism and spin splitting", "method": {"name": "r²SCAN", "program": "our DFT code", "known_error": "Its classing of a given order agreed with a second analysis for all 137 antiferromagnets in our tests, so it is as sure as the calculated order and structure."}, "notes": ["In the calculated order, spins are parallel out to 2.45 Å, and opposed in 1/6 of the Co–Co pairs at 2.54 Å and in half at 2.96 Å. The real crystal's pattern can be another.", "The class leaves out the moments of the 4f electrons that are held in the core, and so holds only while those have no order of their own.", "The remaining notes are on the crystal's structure and ground state.", "A real form can lie above another if it is made at high pressure or temperature. DFT can also misrank two forms, as r²SCAN puts rutile above anatase, and hcp Co above bcc.", "Dy is calculated as trivalent, with its 4f electrons held in the core, so their moment and levels are left out. Its PAW file is pslibrary's, regenerated with an added f projector that was set by agreement with VASP.", "r²SCAN puts the magnetic metals Cr, Fe and Co too low in energy beside many of their compounds, so one that has been made can seem unstable, most of all where that element is among its competing phases.", "r²SCAN can give a metal moments that are too large, or that the real one lacks, and can choose the wrong order."], "caution": "The crystal's structure or ground state is in some doubt; see the notes after the results.", "structure": {"origin_choice": 2, "cell": {"a": 4.99, "c": 6.92}, "sites": [["Dy", "2a", 0.75, 0.25, 0.75], ["Co", "8g", 0.25, 0.5043, 0.6156], ["B", "8g", 0.25, 0.0744, 0.9097]], "relaxed_in": "r²SCAN", "starting_structure": "a calculated one from the Materials Project"}, "values": {"is_altermagnet_without_4f_moments": false, "largest_spin_moment_within_a_sphere_without_4f_moments_μB": 0.78, "best_other_order_less_best_altermagnet_meV_per_magnetic_atom": -32}, "ground_state": {"method": "r²SCAN", "program": "our DFT code", "energy_above_hull_meV_per_atom": 11, "magnetic_order_without_4f_moments": "antiferromagnetic", "kind_of_order_is_decided_in_this_method": false}, "notes_on_the_results": {"notes": ["It isn't an altermagnet, since a translation takes one spin's atoms to the other's, which makes the two spins' bands the same at every k-point. Of the orders that were searched, the best altermagnet lies 32 meV per Co higher. That compares the best order of each sort on the structure and k-points of the search's rougher runs, and so leaves out what each gains by relaxing.", "The remaining notes are on the crystal's structure and ground state.", "The crystal lies 11 meV per atom above another structure of this formula, one built by analogy with a form of SmCo₄B₄, in space group P4_2/n.", "The magnetic order is undecided, since the lowest states are too close to rank with confidence.", "In its magnetic order, a distortion strains the crystal by up to 0.5% and shifts atoms by up to 0.05 Å, which is averaged out in the structure that is given."]}}